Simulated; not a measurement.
{"formula": "Mn2TeSe2", "space_group": "Immm", "property": "relaxed structure and formation energy", "method": {"name": "r²SCAN", "program": "dft", "known_error": "On magnetic metals in our tests, it missed measured formation enthalpies by 0.08 eV per atom and volumes by 2% on average. Its competing phases and elements may have used any of our builds. Put on one zero, their energies agreed within 0.13 meV per atom in nine of ten, but about one magnetic run in fifty ended in another state."}, "notes": ["A learned potential took the relaxation's first steps, and DFT finished it. No distortion of lower symmetry was looked for, except any that an order of spins or orbitals brings, so the crystal may be unstable against one.", "The values with spin–orbit coupling rest on a further run, with no atom moved and the spins started along c. All the others leave it out.", "The hull is built from a list of measured and predicted phases of these elements, in the same method. Most of those were relaxed by a learned potential and then loosely by DFT, which in a few left the potential's cell as it was.", "In our tests the cohesive energies of 22 transition metals missed by 0.4 eV per atom on average, and a compound carries its elements' errors in proportion.", "The states at the Fermi level are averaged over about 0.1 eV.", "Our list of phases has no other structure of this formula, so none was compared.", "Without a U, r²SCAN can turn an insulating sulfide or selenide with moments into a metal, as r²SCAN did GaV₄S₈ in our tests, though most such metals had no gap in HSE06 either.", "r²SCAN can give a metal moments that are too large, or that the real one lacks, and can choose the wrong order.", "r²SCAN's large moments on Mn made several metals' volumes over 5% too large in our tests."], "structure": {"cell": {"a": 3.798, "b": 5.217, "c": 11.921}, "sites": [["Mn", "4i", 0, 0, 0.1719], ["Te", "2b", 0, 0.5, 0.5], ["Se", "4j", 0.5, 0, 0.3154]], "relaxed_in": "r²SCAN", "before_relaxation": {"source": "a calculated one from the Alexandria database", "space_group": "Immm", "cell": {"a": 3.768, "b": 5.213, "c": 11.917}, "sites": [["Mn", "4i", 0, 0, 0.1718], ["Te", "2b", 0, 0.5, 0.5], ["Se", "4j", 0.5, 0, 0.3152]]}}, "values": {"formation_energy_eV_per_atom": -0.615, "energy_above_hull_meV_per_atom": 137, "cohesive_energy_eV_per_atom": 3.37, "band_gap_eV": 0.0, "states_at_fermi_level_per_eV_per_atom": 0.39, "unenhanced_sommerfeld_coefficient_mJ_per_K2_per_mol_of_atoms": 0.91, "density_g_per_cm3": 5.56, "volume_Å3_per_atom": 23.62, "magnetic_order": "ferromagnetic", "kind_of_order_is_decided_in_this_method": true, "net_moment_μB_per_formula_unit": 8.0, "formation_energy_with_spin_orbit_eV_per_atom": -0.615, "band_gap_with_spin_orbit_eV": 0.0, "states_at_fermi_level_with_spin_orbit_per_eV_per_atom": 0.38, "dimensions_of_bonding": 3, "is_polar": false, "nearest_neighbours_Å": {"Mn–Se": 2.56, "Mn–Te": 2.79}, "neighbours": {"Mn": "4 Se (2 at 2.56 and 2 at 2.61 Å) and 2 Te at 2.79 Å [MnSe₄Te₂ octahedron, angles 86 to 96°]", "Te": "4 Mn at 2.79 Å", "Se": "4 Mn (2 at 2.56 and 2 at 2.61 Å)"}, "shortest_distances_of_other_pairs_Å": {"Mn–Mn": 3.72}, "lowest_mixture_of_other_formulas": [{"formula": "MnSe", "space_group": "F-43m", "share_of_atoms": 0.8, "formation_energy_eV_per_atom": -0.94, "structure_is_from": "the Materials Project"}, {"formula": "Te", "share_of_atoms": 0.2}], "energy_above_that_mixture_meV_per_atom": 137}, "notes_on_the_results": {"notes": ["Through its 2 Te and 4 Se, Mn shares edges with 7 Mn, and corners with 4 Mn (Mn–Se/Te–Mn 173 to 180°).", "The formation energy is relative to antiferromagnetic δ-Mn (lower in r²SCAN than its usual form), trigonal Te and trigonal Se.", "The MnSe in the mixture lies 40 meV per atom below its usual form, which is in space group Fm-3m (COD 1541251)."]}, "run_times": {"relaxation_and_ground_state": ["The learned potential PET-OMat, first guess at the structure, which DFT may not use (5 atoms): 7 s on 4 vCPUs (AMD EPYC).", "r²SCAN single point, 11 runs (spin-polarised): from 7 s (5 atoms, 72 k-points) to 21 s (5 atoms, 960 k-points) on 4 vCPUs (AMD EPYC), summing to 2.2 min.", "r²SCAN single point, 8 runs (spin-polarised): from 7 s (10 atoms, 216 k-points, light settings) to 26 s (20 atoms, 120 k-points, light settings) on 16 vCPUs, summing to 92 s.", "r²SCAN relaxation, 3 runs (spin-polarised): from 12 s (5 atoms, 320 k-points, 6 steps) to 37 s (10 atoms, 192 k-points, 9 steps) on 16 vCPUs (AMD EPYC), summing to 64 s.", "r²SCAN single point with band energies, 2 runs (5 atoms, 960 k-points, spin-polarised): 11 s (bands at 10 k-points) and 15 s (bands at 327 k-points) on 16 vCPUs (AMD EPYC).", "r²SCAN single point with density of states (5 atoms, 243 k-points, 1,944-point k-mesh for the density of states, spin-polarised): 13 s on 16 vCPUs (AMD EPYC).", "r²SCAN+SOC single point with density of states (5 atoms, 243 k-points, 1,944-point k-mesh for the density of states): 41 s on 16 vCPUs (Intel Xeon).", "Together these used 72 vCPU-minutes."]}}